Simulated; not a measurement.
{"formula": "Ca4ZrN4", "space_group": "P-1", "property": "band gap under pressure", "method": {"name": "r²SCAN, from cells of slightly less and more volume with the shape and atoms relaxed, at 0 K", "program": "dft", "known_error": "In our tests of r²SCAN on nine mostly stiff crystals without moments, the gap's dE/d ln V was on average 1.0 eV from the measured one and its dE/dP 7 meV per GPa, though a soft crystal's error per GPa can be many times that."}, "notes": ["The remaining notes are on the crystal's structure and ground state.", "The gap in r²SCAN is typically 20 to 30% too narrow, by our tests."], "structure": {"cell": {"a": 6.119, "b": 6.119, "c": 9.286, "alpha": 84.52, "beta": 70.74, "gamma": 68.5}, "sites": [["Ca", "2i", 0.0379, 0.248, 0.4049], ["Ca", "2i", 0.2624, 0.2439, 0.9936], ["Ca", "2i", 0.3137, 0.7291, 0.8049], ["Ca", "2i", 0.4498, 0.263, 0.5743], ["Zr", "2i", 0.1074, 0.7202, 0.2348], ["N", "2i", 0.0761, 0.4883, 0.8019], ["N", "2i", 0.1853, 0.0139, 0.6154], ["N", "2i", 0.303, 0.5138, 0.3792], ["N", "2i", 0.3106, 0.8439, 0.0432]], "relaxed_in": "r²SCAN", "starting_structure": "a calculated one from the Materials Project"}, "values": {"gap_slope_with_pressure_meV_per_GPa": 23.4, "gap_slope_with_log_volume_eV": -2.16, "least_direct_gap_slope_with_log_volume_eV": -1.55, "hydrostatic_bulk_modulus_GPa": 92.5}, "ground_state": {"method": "r²SCAN", "program": "dft", "energy_above_hull_meV_per_atom": 0, "band_gap_eV": 1.63, "magnetic_order": "none"}, "notes_on_the_results": {"notes": ["With 2% less and more volume (steps of 0.02 in ln V), and the shape and atoms relaxed, the pressure changes by +1.92 and −1.78 GPa, which is a bulk modulus of 92.5 GPa. Each 1% of volume changes a by 0.33%, b by 0.31% and c by 0.34%, and the angles too.", "The r²SCAN gap changes by +43 meV when squeezed and by −43 meV when stretched, so dE/d ln V is −2.16 eV and dE/dP is 23.4 meV per GPa.", "The least direct gap changes by +31 meV when squeezed and by −31 meV when stretched, so its dE/d ln V is −1.55 eV and its dE/dP is 16.8 meV per GPa."]}, "run_times": {"this_property": ["r²SCAN relaxation in a fixed cell, 9 runs (18 atoms, 140 k-points): from 17 s (1 step) to 35 s (5 steps) on 16 vCPUs (AMD EPYC), summing to 4.3 min.", "r²SCAN single point with band energies, 3 runs (18 atoms, 32 k-points, bands at 95 k-points): 12 to 16 s each on 16 vCPUs (AMD EPYC), summing to 42 s.", "Together these used 81 vCPU-minutes."]}}